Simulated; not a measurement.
{"formula": "Nd3Te4", "space_group": "I-43d", "property": "relaxed structure and ground state", "method": {"name": "revPBE", "program": "our DFT code", "in_general": "The crystal is relaxed with density functional theory in our DFT code, a plane-wave PAW code, using revPBE, a GGA functional, with spin. DFT starts from a learned potential's guess (PET-MAD or PET-OMat) where that lies near the starting structure, and from the starting structure too where the guess goes far. A few collinear magnetic orders are tried wherever a moment survives, and the relaxation keeps the starting symmetry unless such an order lowers it. All this is at 0 K, for perfectly ordered crystals, without zero-point energy, spin–orbit coupling, a Hubbard U or long-range dispersion forces.", "caveats": ["Holding 4f in the core can leave false steps in formation energy against La and Lu, which keep it in the valence. We haven't measured them in revPBE. A frozen 4f shell overstates the lanthanides' contraction. In our r²SCAN tests against measured cells, insulators' volumes were typically 2% too large with Pr or Nd and 1 to 2% too small with Dy to Tm, against 0.5% too large with Y, La or Lu.", "Our PAW files hold the 4f electrons of Nd in the core, as those of a trivalent ion, so its 4f moments and levels are left out unless a method treats that shell by name."]}, "notes": ["Nd is calculated as trivalent, with its 4f electrons held in the core, so their moment and levels are left out. Its PAW file is pslibrary's, regenerated by Quantum ESPRESSO 7.5's atomic code with an added f projector that was set by agreement with VASP.", "Holding 4f in the core can leave false steps in formation energy against La and Lu, which keep it in the valence. We haven't measured them in revPBE. A frozen 4f shell overstates the lanthanides' contraction. In our r²SCAN tests against measured cells, insulators' volumes were typically 2% too large with Pr or Nd and 1 to 2% too small with Dy to Tm, against 0.5% too large with Y, La or Lu."], "structure": {"cell": {"a": 9.618}, "sites": [["Nd", "12a", 0.375, 0, 0.25], ["Te", "16c", 0.0745, 0.0745, 0.0745]], "relaxed_in": "revPBE", "starting_structure": "a measured one from the Crystallography Open Database", "before_relaxation": {"space_group": "I-43d", "cell": {"a": 9.43}, "sites": [["Nd", "12a", 0.375, 0, 0.25], ["Te", "16c", 0.083, 0.083, 0.083]]}}, "values": {"volume_Å3_per_atom": 31.77, "density_g_per_cm3": 7.04, "formation_energy_eV_per_atom": -1.409, "band_gap_eV": 0.0, "magnetic_order_without_4f_moments": "none"}, "measured": ["Measured at an unlisted temperature: a = 9.430 Å (Inorganic Materials (USSR) 2, 1506, 1966; COD 1539507). The relaxed volume is 6.1% larger. In the measured cell, the relaxed fractional coordinates put every atom within 0.14 Å of its measured place."], "notes_on_the_results": {"notes": ["Relaxed Nd₃Te₄: space group I-43d, 14 atoms in the primitive cell, 31.77 Å³ per atom, 7.04 g/cm³", "Neighbours: Nd has 8 Te (4 at 3.24 and 4 at 3.42 Å). Te has 6 Nd (3 at 3.24 and 3 at 3.42 Å).", "Formation energy: −1.409 eV per atom, from double hcp Nd (space group P6_3/mmc) and trigonal Te (space group P3_121).", "Magnetism: no moments. No lower state came from starting with parallel or opposed spins. Nd's 4f moment is left out, since its 4f electrons are held in the core.", "Band gap (revPBE): none, so it is a metal. The density of states at the Fermi level, averaged over about 0.1 eV, is 0.76 per eV per atom."]}, "run_times": {"this_calculation": ["Our DFT code, revPBE single point, 9 runs (14 atoms): from 10 s (5×5×5 k-mesh, light settings) to 1.9 min (5×5×5 k-mesh, spin-polarised, light settings) on 4 vCPUs, summing to 5.0 min.", "Our DFT code, revPBE single point, 3 runs (spin-polarised, light settings): from 20 s (14 atoms, 5×5×5 k-mesh) to 93 s (28 atoms, 64 k-points) on 16 vCPUs (AMD EPYC), summing to 2.7 min.", "Our DFT code, revPBE relaxation (14 atoms, 5×5×5 k-mesh, 5 steps): 2.0 min on 4 vCPUs (Intel Xeon).", "Our DFT code, revPBE single point with band energies (14 atoms, 5×5×5 k-mesh, bands at 29 k-points): 63 s on 4 vCPUs (Intel Xeon).", "Together these used 75 vCPU-minutes."]}}